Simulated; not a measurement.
{"formula": "Cs2GaTiCl6", "space_group": "Immm", "property": "effective masses", "method": {"name": "r²SCAN+U+rVV10 without spin–orbit coupling or phonons, as the bare bands' conductivity masses, averaged over each edge's carriers at 300 K", "program": "The DFT code and BoltzTraP2 26.3.1"}, "notes": ["A carrier's mass is the harmonic mean over directions.", "The distance to the next band is the least at one k-point, among the states within 0.1 eV of the edge.", "The masses are averaged over magnetic domains.", "The moments are held in their order, which a real crystal may have lost at 300 K. Another order, even of nearly the same energy, can halve or double a heavy mass.", "Values are capped at 50 mₑ. A heavier mass is only rough, and the interpolation's noise can make it far too light.", "These masses can depend strongly on the U, and with the same U two codes differed by a quarter in one of our tests. Real carriers in such a crystal may hop as small polarons, which are left out.", "The remaining notes are on the crystal's structure and ground state.", "In our tests on five chlorides and bromides, the gap in r²SCAN with a U was up to 1.5 eV too narrow.", "r²SCAN+U+rVV10 can choose the wrong magnetic order, or give one to a crystal that really has none.", "A U can give moments to a compound with one d electron that really has none, as it does the metal SrVO₃, and VO₂, whose ions really pair.", "With a U, an order of the d orbitals can distort a crystal far more than it really does."], "caution": "Some of these results are doubtful; see the notes after them.", "structure": {"cell": {"a": 7.419, "b": 7.472, "c": 10.568}, "sites": [["Cs", "4i", 0, 0, 0.2509], ["Ga", "2b", 0, 0.5, 0.5], ["Ti", "2d", 0.5, 0, 0.5], ["Cl", "4j", 0.5, 0, 0.2677], ["Cl", "8n", 0.2296, 0.2682, 0]], "relaxed_in": "r²SCAN+U+rVV10 (U = 1.4 eV on Ti)", "starting_structure": "a calculated one from the Alexandria database"}, "values": {"electron_mass_mₑ": 35, "electron_masses_by_direction_mₑ": {"along b": 18, "along a": "over 50", "along c": "over 50"}, "electron_density_of_states_mass_mₑ": 15, "effective_density_of_conduction_states_at_300_K_per_cm3": 1.4e+21, "distance_to_the_next_conduction_band_of_its_spin_eV": 0.03, "hole_mass_mₑ": 23, "hole_masses_by_direction_mₑ": {"along c": 15, "along a": 31, "along b": 33}, "hole_density_of_states_mass_mₑ": 11, "effective_density_of_valence_states_at_300_K_per_cm3": 8.7e+20, "distance_to_the_next_valence_band_of_its_spin_eV": 0.2}, "ground_state": {"method": "r²SCAN+U+rVV10", "program": "dft", "energy_above_hull_meV_per_atom": 57, "magnetic_order": "antiferromagnetic"}, "notes_on_the_results": {"notes": ["Electrons: 17.9 mₑ along b, 52 along a and 100 along c, with a harmonic mean of 35.5. Their density-of-states mass, with all bands and valleys, is 14.6 mₑ. At the edge's own wavevector, the next band of its spin lies 0.07 eV higher. Among the states within 0.1 eV of the edge, that vertical distance falls to about 0.03 eV.", "The magnetic cell is twice as large as the crystal's primitive cell. That folds the bands, so the next band can be the same one, brought from another wavevector.", "The remaining notes are on the crystal's structure and ground state.", "The crystal's structure is within 0.1 Å of space group Fm-3m.", "The crystal's relaxation began in space group Fm-3m with 10 atoms in the primitive cell, and didn't keep that symmetry.", "The spins lie 7.4 Å or more apart and hardly couple, so they would be paramagnetic at all but the lowest temperatures."], "on_the_method": {"known_error": "We have no test on magnets or on bands as narrow as its electrons' and holes', whose masses depend strongly on the functional and the U, and whose real carriers often hop as small polarons."}}, "run_times": {"this_property": ["r²SCAN+U+rVV10 single point with band energies, 4 runs (20 atoms, 64 k-points, spin-polarised): from 35 s (bands at 133 k-points) to 2.8 min (bands at 320 k-points) on 16 vCPUs, summing to 6.9 min.", "BoltzTraP2, band interpolation and Boltzmann transport (20 atoms, 8 bands, 125 irreducible k-points): 3 s on 4 vCPUs (AMD EPYC).", "Together these used 1.8 vCPU-hours."]}}